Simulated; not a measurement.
{"fragment": "AlCl3", "formula": "AlCl3", "covered_by": "iPr-dad*, 2 in the cell, or 1.2 a nm²", "abbreviations": {"iPr-dad": "1,4-diisopropyl-1,4-diazabutadiene, C8H16N2"}, "face": "NiAl(110)", "about": "Part of a network of reactions for the thermal atomic layer deposition of NiAl on itself. The slab was cut from the crystal at rev-vdW-DF2's lattice (a = 2.881 Å), and is 6.2 Å thick, with its lowest 50% of atoms held and Al and Ni outermost. In rev-vdW-DF2 it had the lowest surface energy of 8 endings of 5 low-index faces that aren't polar, each in its smallest cell, at chemical potentials midway between those of the film's equilibria with its two neighbouring solids. In rev-vdW-DF2's tests of this slab with Cl, CO and an adatom, a finer k-mesh than the energies' moved an energy of adsorption by up to 0.02 eV (1.2%), a wider cell (where the site was the same) by 0.01 eV (1.1%), and more held layers by 0.04 eV (2.9%), where the percentages are of those energies' mean size.", "method": "Plane-wave PAW DFT in our DFT code. rev-vdW-DF2 made the structures and vibrations, from starts that learned potentials proposed, and r²SCAN+rVV10, optB88-vdW and RPBE are single points on those structures. optB88-vdW is close kin to rev-vdW-DF2, so their agreement shows little. RPBE has no dispersion, so it binds large fragments too weakly, to the slab and to each other. A star marks what is adsorbed. Energies are electronic, with no zero-point energy unless they say so. PET-MAD ran with D3 dispersion. The slab is Al56Ni56, with its lowest 56 atoms held, in a cell of 1.64 nm² by 25 Å, with a dipole correction. Its k-mesh is 2×2 shifted for structures and 3×3 for energies, which are extrapolated from a Gaussian smearing of 0.2 eV. Each energy had a search for lower electronic states. rev-vdW-DF2's also tested for a magnet, and the other methods have spin only where it found one. In a bond or a structure the slab's atoms are marked (s) and the layer's (l), and z is from the slab's highest atom under the layer alone. Atoms count as bonded within 1.22 times the sum of their covalent radii plus 0.1 Å, and hollows of different stacking aren't told apart. Wavenumbers are with the slab held still, so by the reduced mass the stretch of a bond to one of its atoms is too low, by up to about half where that atom is much the lighter. The layer is held still too, so the stretch of a heavy atom's bond to one of its light atoms can be several times too low. The layer's copies are spectators, and whatever the equation names is added to them. Every structure has that same count, which stay whole on the slab but are arranged anew, and its energy is taken against the layer alone, as its own search arranged it, which needn't be the lowest way. What is added can squeeze the spectators into the rest of a small cell, which can cost more than on a wide face at this coverage. Only a metal atom that is added, bare or in a complex, may bond to spectators, and not if one of its ligands is their like. Any other bond to one counts as another species, and so as another step. Whether such a layer would form, or last at a process's temperature, isn't tested here.", "the_layer_alone_in_rev-vdW-DF2": {"copies_by_their_bonds": {"C to 1 Ni; N to 1 Al; N to 1 Al and 1 Ni": 2}}, "known_errors": ["Against 9 binding energies of H, O and small molecules on Ru, Rh and Ir, derived from measurements, the mean absolute error was 0.33 eV (29% of the mean size) in rev-vdW-DF2, 0.49 (43%) in r²SCAN+rVV10, 0.33 (29%) in optB88-vdW and 0.29 (25%) in RPBE. In rev-vdW-DF2, all of them were too strong. RPBE's error is mostly that of NH₃ and two alkanes, which it binds too weakly or not at all. In rev-vdW-DF2, 7 differences between them of over 0.2 eV (0.61 on average) were 25% off, and 100% had the right sign. So rev-vdW-DF2 missed our pass mark (0.2 eV and 25%, with differences under 50% off and 85% right in sign). Trends between faces are barely tested. No measured case had a halogen, a precursor or a large ligand, or was on Mo or a compound.", "In all 26 whole reactions that were checked against tabulated enthalpies (of metal halides, carbonyls and RuO₄), all four methods put the way from the gaseous precursor to the film too far uphill, by a mean 1.6 to 1.9 eV a molecule (47% to 57% of the mean size). Their spread doesn't show this error, and how it's shared among the steps is unknown.", "That check is of clean faces. Among spectators only two values were checked, water's binding among O on Ru and CO's barrier to burning among O on Rh (with 0.44 of a layer, against the measured 0.5), and the mean absolute error was 0.18 eV (20% of the mean size) in rev-vdW-DF2, 0.33 (37%) in r²SCAN+rVV10, 0.18 (21%) in optB88-vdW and 0.27 (30%) in RPBE. These are too few for a pass.", "A lower arrangement may exist. A fragment that is no step's reactant has seldom had such a start.", "Of 161 random states and tops on covered faces, a search twice as long from another seed found one lower by over 0.1 eV for 29 (18%), by 1.12 eV at most, and only a higher one for 25. It found one for 1 of the 2 that had none.", "In 14 random cases with no spin in the narrower cells, VASP's r²SCAN+rVV10 gave the saddles' heights over their two ends within 0.008 eV of this program's on average (1.0% of their mean size), and 0.04 eV at worst."], "search": "The learned potential PET-MAD relaxed 56 starts, and then 32 changes to the lowest. The starts brought the free molecule down onto the layer or into a hole in it, or took its poses from the clean face, so a lower form may lie behind a barrier. Some were set aside, as it left the surface (1 start). Another learned potential relaxed the lowest again. DFT relaxed 5 of the proposed structures.", "reaction": "AlCl3(g) → AlCl3*", "its_energy_eV": {"covered": {"rev-vdW-DF2": -2.08, "r²SCAN+rVV10": -2.24, "optB88-vdW": -2.21, "RPBE": -0.61, "range": "1.63 eV, 91% of their mean size (0.16 eV without RPBE)", "signs": "agree"}, "clean": {"rev-vdW-DF2": -1.69, "r²SCAN+rVV10": -1.83, "optB88-vdW": -1.73, "RPBE": -0.78}}, "rise_from_the_clean_face_eV": {"rev-vdW-DF2": -0.39, "r²SCAN+rVV10": -0.41, "optB88-vdW": -0.48, "RPBE": 0.17, "range": "0.65 eV, 179% of their mean size (0.09 eV without RPBE)", "signs": "differ, but only by RPBE's"}, "entrance": "PET-MAD pressed the molecule through the layer onto the slab and lifted it off in several ways, and DFT relaxed only the highest point of the lowest one or two, with the height of its centre held and springs that keep its bonds from stretching far, which can raise it. A point whose layer then moved by over 0.8 Å is passed over, so the easiest way in may be lower. It lay 4.9 Å from the slab, and at -0.34 eV against the free molecule in rev-vdW-DF2. So no clear barrier over the gas was seen, but the potential may hide one further in. The layer moved by up to 0.6 Å in that relaxation, so a point further in may lie higher.", "in_rev-vdW-DF2": {"bonded": "Al to 1 Al and 1 Ni; Cl to 1 Al", "bonded_on_the_clean_face": "Al to 2 Al and 1 Ni; Cl to 1 Al (×2)", "bonds_to_the_slab_Å": {"Al1–Ni(s)": [2.35], "Al1–Al(s)": [3.03], "Cl2–Al(s)": [2.52]}, "own_bonds_Å": {"Al1–Cl2": 2.29, "Al1–Cl3": 2.18, "Al1–Cl4": 2.2}, "bader_charge_e": -0.32, "bader_charges_e": {"Al1": 2.17, "Cl2": -0.85, "Cl3": -0.82, "Cl4": -0.82}, "work_function_eV": {"the_layer_alone": 3.62, "with_it": 4.14}, "wavenumbers_cm-1": "31 61 67 76 90 125 132 149 223 327 400 448", "to_the_nearest_spectators_Å": ["Cl2–H(l) 3.22", "Al1–H(l) 3.27"], "structure_Å": "Al1 0.00 0.00 1.99; Cl2 0.45 2.19 2.49; Cl3 1.47 -1.14 3.12; Cl4 -1.96 -0.22 2.97; Al(s) 0.06 2.28 0.00; Ni(s) 0.06 -0.18 -0.36; H(l) 2.66 4.47 1.91; H(l) -0.34 -3.25 1.97"}, "notes": ["Some of the clean face's values are from a cell of another width."], "run_times": ["a search for a fragment's layers with the learned potential PET-MAD (268 atoms): 5,467 s on 16 vCPUs (AMD EPYC).", "anneals by molecular dynamics, and relaxations with a learned potential, and not DFT (164 atoms): 91 s on one shared H100.", "relaxations with a learned potential, and not DFT, 2 runs (164 to 168 atoms): 1 to 4 s each on one shared H100.", "rev-vdW-DF2 relaxation of a slab in our DFT code, 9 runs (164 to 168 atoms): 196 to 1,633 s each on 16 vCPUs (AMD EPYC, Intel Xeon).", "rev-vdW-DF2 single point on a slab in our DFT code, with a search for lower electronic states, 8 runs (164 to 168 atoms): 64 to 855 s each on 16 vCPUs (AMD EPYC, Intel Xeon).", "a search for a fragment's poses with the learned potential PET-MAD (116 atoms): 1,309 s on 16 vCPUs (Intel Xeon).", "a search for a fragment's poses among spectators with the learned potential PET-MAD (168 atoms): 1,491 s on 16 vCPUs (AMD EPYC).", "r²SCAN+rVV10 single point on a slab in our DFT code, with a search for lower electronic states, 4 runs (164 to 168 atoms): 257 to 1,007 s each on 16 vCPUs (AMD EPYC, Intel Xeon).", "optB88-vdW single point on a slab in our DFT code, with a search for lower electronic states, 4 runs (164 to 168 atoms): 105 to 425 s each on 16 vCPUs (AMD EPYC, Intel Xeon).", "RPBE single point on a slab in our DFT code, with a search for lower electronic states, 4 runs (164 to 168 atoms): 74 to 300 s each on 16 vCPUs (AMD EPYC, Intel Xeon).", "rev-vdW-DF2 force constants of an adsorbate by finite differences in our DFT code (168 atoms): 1,468 s on 16 vCPUs (Intel Xeon).", "rev-vdW-DF2 relaxation with a molecule's height held in our DFT code, with the learned potential PET-MAD choosing the steps, 2 runs (168 atoms): 395 to 484 s each on 16 vCPUs (AMD EPYC, Intel Xeon)."]}